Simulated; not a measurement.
{"formula": "Ti5N2", "space_group": "C2/c", "property": "plasma frequency and Fermi velocity", "method": {"name": "r²SCAN", "program": "The DFT code and BoltzTraP2 26.3.1", "known_error": "In our tests on 28 metals, its plasma frequencies missed the measured ones by 13% in the median and were mostly too high, most of all in the magnets Fe and FeSn, at 1.7 and 2.6 times the measured."}, "notes": ["BoltzTraP2 interpolated the bands from 853 irreducible k-points. The sums over the Fermi surface are at 300 K, without spin–orbit coupling. The plasma frequency is Drude's, unscreened. All electrons are taken to have one mean free path λ, which isn't calculated. Correlations that make electrons heavier are left out."], "values": {"plasma_frequency_eV": 2.07, "rms_fermi_velocity_1e5_m_per_s": 2.04, "resistivity_times_mean_free_path_1e-16_ohm_m2": 25.3, "lowest_plasma_frequency_eV": 1.87, "highest_plasma_frequency_eV": 2.37, "resistivity_times_mean_free_path_along_best_axis_1e-16_ohm_m2": 19.7, "resistivity_times_mean_free_path_along_worst_axis_1e-16_ohm_m2": 30.5}, "structure": {"cell": {"a": 13.258, "b": 4.987, "c": 5.729, "beta": 104.01}, "sites": [["Ti", "4e", 0, 0.0706, 0.25], ["Ti", "8f", 0.1016, 0.4411, 0.9805], ["Ti", "8f", 0.2062, 0.0654, 0.6342], ["N", "8f", 0.1488, 0.2423, 0.3029]], "relaxed_in": "r²SCAN", "starting_structure": "a calculated one from the Alexandria database"}, "ground_state": {"method": "r²SCAN", "program": "dft", "energy_above_hull_meV_per_atom": 30, "magnetic_order": "none"}, "notes_on_the_results": {"notes": ["The plasma frequency is 2.37 eV at 31° from the normal to the ab plane, 1.94 at 31° from a and 1.87 along b, with a root mean square of 2.07.", "The resistivity times λ is 19.7 × 10⁻¹⁶ Ω m² at 24° from the normal to the ab plane, 28.6 along b and 30.5 at 24° from a, with a harmonic mean of 25.3."]}, "run_times": {"this_property": ["r²SCAN single point with band energies, 5 runs (14 atoms, 240 k-points): from 10 s (bands at 119 k-points) to 29 s (bands at 853 k-points) on 16 vCPUs (AMD EPYC), summing to 94 s.", "BoltzTraP2, band interpolation and Boltzmann transport, 3 runs (14 atoms, 8 bands): from 4 s (119 irreducible k-points) to 5 s (853 irreducible k-points) on 4 vCPUs (AMD EPYC), summing to 13 s.", "Together these used 26 vCPU-minutes."]}}